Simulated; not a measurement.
{"formula": "LiAcSbH", "space_group": "P3m1", "property": "relaxed structure and formation energy", "method": {"name": "r²SCAN", "program": "dft", "known_error": "On compounds other than oxides and halides in our tests, it missed measured formation enthalpies by 0.06 eV per atom and volumes by 1.6% on average."}, "notes": ["A learned potential took the relaxation's first steps, and DFT finished it. No distortion of lower symmetry was looked for, except any that an order of spins or orbitals brings, so the crystal may be unstable against one.", "The values with spin–orbit coupling rest on a further run, with no atom moved. All the others leave it out.", "The hull is built from a list of measured and predicted phases of these elements, in the same method. Most of those were relaxed by a learned potential and then loosely by DFT, which in a few left the potential's cell as it was.", "The formation energy leaves out zero-point energy, which matters with so much hydrogen.", "The formation energy is relative to bcc Li, fcc Ac, rhombohedral Sb and H₂ molecules.", "Our list of phases has no other structure of this formula, so none was compared.", "Actinium has no stable isotope, so this crystal is radioactive.", "The gap in r²SCAN is typically 20 to 30% too narrow, by our tests."], "values": {"formation_energy_eV_per_atom": -1.071, "energy_above_hull_meV_per_atom": 0, "cohesive_energy_eV_per_atom": 3.57, "band_gap_eV": 1.77, "gap_is_direct": true, "least_direct_gap_eV": 1.77, "density_g_per_cm3": 6.97, "volume_Å3_per_atom": 21.26, "magnetic_order": "none", "formation_energy_with_spin_orbit_eV_per_atom": -1.069, "band_gap_with_spin_orbit_eV": 1.71, "least_direct_gap_with_spin_orbit_eV": 1.71, "dimensions_of_bonding": 3, "is_polar": true, "nearest_neighbours_Å": {"Li–H": 1.99, "Ac–H": 2.66, "Li–Sb": 2.66}, "neighbours": {"Li": "1 H at 1.99 Å, 3 Sb at 2.66 Å and 3 Ac at 3.41 Å", "Ac": "3 H at 2.66 Å, 3 Li at 3.41 Å and 6 Sb (3 at 3.50 and 3 at 3.56 Å)", "Sb": "3 Li at 2.66 Å and 6 Ac (3 at 3.50 and 3 at 3.56 Å)", "H": "1 Li at 1.99 Å and 3 Ac at 2.66 Å"}, "lowest_mixture_of_other_formulas": [{"formula": "AcSb", "space_group": "Fm-3m", "share_of_atoms": 0.5, "formation_energy_eV_per_atom": -1.515, "structure_is_by_analogy": true}, {"formula": "LiH", "space_group": "Fm-3m", "share_of_atoms": 0.5, "formation_energy_eV_per_atom": -0.468, "structure_is_from": "the Materials Project"}], "energy_above_that_mixture_meV_per_atom": -79}, "structure": {"cell": {"a": 4.598, "c": 4.644}, "sites": [["Li", "1a", 0, 0, 0], ["Ac", "1b", "1/3", "2/3", 0.4608], ["Sb", "1c", "2/3", "1/3", 0.951], ["H", "1a", 0, 0, 0.4292]], "relaxed_in": "r²SCAN", "before_relaxation": {"source": "a calculated one from the Alexandria database", "space_group": "P3m1", "cell": {"a": 4.602, "c": 4.597}, "sites": [["Li", "1a", 0, 0, 0], ["Ac", "1b", "1/3", "2/3", 0.4677], ["Sb", "1c", "2/3", "1/3", 0.9594], ["H", "1a", 0, 0, 0.4412]]}}, "notes_on_the_results": {"notes": ["Through its 3 H, Ac shares corners with 6 Ac (Ac–H–Ac 120°). That count leaves out Li and Sb.", "The relaxed crystal is itself among the listed phases, one from Alexandria.", "No moments survive from a start with parallel spins.", "The band gap is direct, at Γ."]}, "run_times": {"relaxation_and_ground_state": ["The learned potential PET-MAD, first guess at the structure, which DFT may not use (4 atoms): 15 s on 4 vCPUs (Intel Xeon).", "r²SCAN single point, 3 runs (4 atoms): from 2 s (5×5×5 k-mesh) to 7 s (5×5×5 k-mesh, spin-polarised) on 4 vCPUs (AMD EPYC), summing to 14 s.", "r²SCAN relaxation (4 atoms, 5×5×5 k-mesh, 6 steps): 19 s on 4 vCPUs (AMD EPYC).", "r²SCAN single point with band energies, 2 runs (4 atoms, 5×5×5 k-mesh): 5 s (bands at 25 k-points) and 6 s (bands at 114 k-points) on 4 vCPUs (AMD EPYC).", "r²SCAN+SOC single point with band energies (4 atoms, 5×5×5 k-mesh, bands at 9 k-points): 8 s on 4 vCPUs (AMD EPYC).", "Together these used 4.5 vCPU-minutes."]}}